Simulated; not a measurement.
{"formula": "KTi2H2F11", "space_group": "P-1", "property": "relaxed structure and formation energy", "method": {"name": "r²SCAN", "program": "dft", "known_error": "On oxides and halides in our tests, it missed measured formation enthalpies by 0.07 eV per atom and volumes by 1% on average. Its competing phases and elements may have used any of our builds. Put on one zero, their energies agreed within 0.13 meV per atom in nine of ten, but about one magnetic run in fifty ended in another state."}, "notes": ["The hull is built from a list of measured and predicted phases of these elements, in the same method. Most of those were relaxed by a learned potential and then loosely by DFT, which in a few left the potential's cell as it was.", "In our tests the cohesive energies of 22 transition metals missed by 0.4 eV per atom on average, and a compound carries its elements' errors in proportion.", "A label such as K1 counts that element's sites, in the structure's order.", "The formation energy is relative to bcc K, ω-Ti (lower in r²SCAN than its usual form), H₂ molecules and F₂ molecules.", "Our list of phases has no other structure of this formula, so none was compared.", "The gap of a halide in r²SCAN is typically 25 to 35% too narrow, by our tests."], "values": {"formation_energy_eV_per_atom": -3.133, "energy_above_hull_meV_per_atom": 0, "cohesive_energy_eV_per_atom": 4.67, "band_gap_eV": 5.18, "gap_is_direct": true, "least_direct_gap_eV": 5.18, "density_g_per_cm3": 2.62, "volume_Å3_per_atom": 13.71, "magnetic_order": "none", "dimensions_of_bonding": 3, "is_polar": false, "nearest_neighbours_Å": {"H–F": 0.95, "Ti–F": 1.77, "K–F": 2.65}, "neighbours": {"K1 and K2": "9 F at 2.65 to 3.03 Å", "Ti1, Ti2, Ti3 and Ti4": "6 F at 1.77 to 2.04 Å [TiF₆ octahedron, uneven bonds, angles 81 to 100°]", "H1, H2, H3 and H4": "1 F at 0.95 Å, facing 1 F at 1.56 to 1.58 Å (F–H···F 170 to 178°)", "F1 and F20": "1 Ti at 1.79 to 1.80 Å and 2 K at 2.88 to 3.03 Å", "F2, F5, F7, F10, F11 and F15": "1 Ti at 1.77 to 1.79 Å and 1 K at 2.68 to 2.97 Å", "F3, F4, F16 and F22": "1 H at 0.95 Å and 2 K at 2.65 to 2.77 Å (K–F–K 104 to 117°)", "F6, F8, F17 and F21": "1 H at 1.56 to 1.58 Å (bonded to another atom) and 1 Ti at 1.81 to 1.82 Å", "F9, F12, F13, F14, F18 and F19": "2 Ti at 1.92 to 2.04 Å (154 to 171° apart)"}, "shortest_distances_of_other_pairs_Å": {"K–Ti": 3.76, "Ti–Ti": 3.84}, "lowest_mixture_of_other_formulas": [{"formula": "KTiHF6", "space_group": "C2/c", "share_of_atoms": 0.562, "formation_energy_eV_per_atom": -3.171, "structure_is_from": "OQMD"}, {"formula": "TiF4", "space_group": "Pnma", "share_of_atoms": 0.312, "formation_energy_eV_per_atom": -3.623, "structure_is_from": "the Materials Project"}, {"formula": "HF", "space_group": "Cmc2_1", "share_of_atoms": 0.125, "formation_energy_eV_per_atom": -1.647, "structure_is_from": "our own calculations"}], "energy_above_that_mixture_meV_per_atom": -11}, "structure": {"cell": {"a": 10.143, "b": 10.292, "c": 10.597, "alpha": 79.69, "beta": 65.08, "gamma": 61.03}, "sites": [["K", "2i", 0.1777, 0.086, 0.453], ["K", "2i", 0.2615, 0.1598, 0.793], ["Ti", "2i", 0.1945, 0.5932, 0.8903], ["Ti", "2i", 0.1979, 0.8519, 0.1215], ["Ti", "2i", 0.3485, 0.2508, 0.1156], ["Ti", "2i", 0.3581, 0.5034, 0.3431], ["H", "2i", 0.138, 0.3984, 0.5597], ["H", "2i", 0.126, 0.8171, 0.6441], ["H", "2i", 0.4302, 0.8507, 0.6018], ["H", "2i", 0.4416, 0.7366, 0.3833], ["F", "2i", -0.0095, 0.8955, 0.2321], ["F", "2i", 0.017, 0.3461, 0.0076], ["F", "2i", 0.1018, 0.8627, 0.5649], ["F", "2i", 0.1415, 0.306, 0.5963], ["F", "2i", 0.1489, 0.2844, 0.2394], ["F", "2i", 0.1584, 0.5351, 0.4763], ["F", "2i", 0.1638, 0.9837, 0.991], ["F", "2i", 0.1705, 0.7471, 0.7723], ["F", "2i", 0.1999, 0.7065, 0.0192], ["F", "2i", 0.2223, 0.9563, 0.2193], ["F", "2i", 0.2266, 0.4657, 0.7745], ["F", "2i", 0.2556, 0.4298, 0.0142], ["F", "2i", 0.2623, 0.6793, 0.2487], ["F", "2i", 0.3345, 0.4027, 0.2228], ["F", "2i", 0.3663, 0.1397, 0.9939], ["F", "2i", 0.3622, 0.9548, 0.6086], ["F", "2i", 0.3965, 0.6056, 0.4343], ["F", "2i", 0.4344, 0.5312, 0.8083], ["F", "2i", 0.4371, 0.7554, 0.0093], ["F", "2i", 0.4486, 0.109, 0.2164], ["F", "2i", 0.4604, 0.3233, 0.4109], ["F", "2i", 0.4599, 0.821, 0.3512]], "relaxed_in": "r²SCAN", "before_relaxation": {"source": "a calculated one from the Materials Project", "space_group": "P-1", "cell": {"a": 10.514, "b": 10.548, "c": 10.842, "alpha": 79.08, "beta": 64.86, "gamma": 60.86}, "sites": [["K", "2i", 0.1787, 0.0845, 0.4518], ["K", "2i", 0.2606, 0.157, 0.7988], ["Ti", "2i", 0.2005, 0.593, 0.8902], ["Ti", "2i", 0.203, 0.8457, 0.1207], ["Ti", "2i", 0.3519, 0.2547, 0.1149], ["Ti", "2i", 0.3609, 0.5011, 0.3407], ["H", "2i", 0.127, 0.4051, 0.5685], ["H", "2i", 0.141, 0.8026, 0.6322], ["H", "2i", 0.4334, 0.8496, 0.6028], ["H", "2i", 0.4507, 0.7321, 0.3754], ["F", "2i", 0.001, 0.8855, 0.2278], ["F", "2i", 0.0052, 0.3455, 0.0049], ["F", "2i", 0.1096, 0.8542, 0.5583], ["F", "2i", 0.1292, 0.3139, 0.6066], ["F", "2i", 0.1567, 0.2909, 0.24], ["F", "2i", 0.1657, 0.532, 0.4719], ["F", "2i", 0.1682, 0.9795, 0.9934], ["F", "2i", 0.1762, 0.7391, 0.7654], ["F", "2i", 0.2097, 0.706, 0.0125], ["F", "2i", 0.2228, 0.9472, 0.2213], ["F", "2i", 0.2273, 0.4638, 0.7836], ["F", "2i", 0.262, 0.4325, 0.0152], ["F", "2i", 0.2692, 0.672, 0.2425], ["F", "2i", 0.3437, 0.4006, 0.2204], ["F", "2i", 0.363, 0.1471, 0.9978], ["F", "2i", 0.3662, 0.9532, 0.6092], ["F", "2i", 0.3968, 0.6071, 0.4266], ["F", "2i", 0.4341, 0.5323, 0.8059], ["F", "2i", 0.4375, 0.7561, 0.0097], ["F", "2i", 0.4485, 0.1111, 0.214], ["F", "2i", 0.4609, 0.3231, 0.409], ["F", "2i", 0.47, 0.8158, 0.3485]]}}, "notes_on_the_results": {"notes": ["DFT reaches this structure both by itself and after a learned potential has taken the relaxation's first steps. No distortion of lower symmetry was looked for, except any that an order of spins or orbitals brings, so the crystal may be unstable against one.", "Through its 6 F, each Ti shares corners with 3 Ti (Ti–F–Ti 154 to 171°). That count leaves out K.", "The relaxed crystal is itself among the listed phases, one from the Materials Project, and the Materials Project or the COD lists a sample in its space group.", "No moments survive from a start with parallel spins.", "The band gap is direct, at the zone-boundary point k = (0.5, 0.5, 0). The conduction bands are as low at Γ, to within 0.01 eV. Here k is in the reciprocal axes of the conventional cell."]}, "run_times": {"relaxation_and_ground_state": ["The learned potential PET-MAD, first guess at the structure, which DFT may not use (64 atoms): 41 s on 4 vCPUs (AMD EPYC).", "r²SCAN single point, 3 runs (64 atoms): from 31 s (18 k-points, spin-polarised) to 38 s (4×4×4 k-mesh) on 16 vCPUs (AMD EPYC), summing to 1.7 min.", "r²SCAN relaxation, 2 runs (64 atoms): 25 s (8 k-points, 7 steps) and 32 s (18 k-points, 6 steps) on 16 vCPUs (AMD EPYC).", "r²SCAN single point with band energies, 2 runs (64 atoms, 18 k-points): 20 s (bands at 16 k-points) and 36 s (bands at 36 k-points) on 16 vCPUs (AMD EPYC).", "Together these used 60 vCPU-minutes."]}}